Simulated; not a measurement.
{"formula": "La2MnVS6", "space_group": "P2_1/c", "property": "orbital make-up of the electronic states", "method": {"name": "r²SCAN, with Löwdin's projections of the states", "program": "our DFT code", "known_error": "In our tests on 61 crystals, our DFT code and VASP agreed within 0.05 eV on a centre and 1 point on a share nine times in ten, but another choice of orbitals often changes a share by 10 to 60% of itself, and typically moves a centre by 0.1 eV, or by 0.3 for an early metal's d and 0.7 for a metal's p."}, "notes": ["Our DFT code projects the states on free atoms' orbitals, made orthogonal by Löwdin's method, and our own script averages over energy, so counts and shares are approximate.", "A shell's centre is the mean energy of the middle 80% of its filled states, over all its element's atoms, and its marks are the means around their 10% and 90% points. Its count includes its share of the bonds, so a formally empty shell has one too.", "Energies are from the Fermi level, and states are counted down to −12 eV, or −17 for La 5d, V 3d and S 3p. A shell may have gaps between its marks, so its centre is a mean and needn't be a level. Weight in a distant band can pull a mark far out, and the centre too.", "Densities of states are of both spins, and are converged to about 5%, except beside narrow peaks and in dips. Those at the Fermi level are averaged over about 0.1 eV, so beside a steep edge they take in its tail.", "The rest of the states lies in shells that aren't named, such as most elements' outer s, or in no orbital, as between the atoms. Most metals' empty p shells aren't projected on, so their neighbours' counts and shares take in part of that weight.", "The d shell of La is wide enough to take in part of the neighbours' states, so its weight in the filled states and at the Fermi level can be too high.", "The f shell of La is empty in the free atom, so its count is mixed in from other states, and its weight in the filled states and at the Fermi level depends much on the projection.", "The remaining notes are on the crystal's structure and ground state.", "r²SCAN can give a metal moments that are too large, or that the real one lacks, and can choose the wrong order."], "caution": "The crystal's structure or ground state is in some doubt; see the notes after the results.", "values": {"filled_shells": {"La 5d": {"electrons_per_atom": 1.8, "centre_eV": null, "lower_mark_eV": null, "upper_mark_eV": -1.6}, "La 4f": {"electrons_per_atom": 0.2, "centre_eV": -2.0, "lower_mark_eV": -3.8, "upper_mark_eV": -0.9}, "Mn 3d": {"electrons_per_atom": 5.2, "centre_eV": -3.45, "lower_mark_eV": -4.7, "upper_mark_eV": -1.5}, "V 3d": {"electrons_per_atom": 3.6, "centre_eV": -2.22, "lower_mark_eV": -5.4, "upper_mark_eV": -0.3}, "S 3p": {"electrons_per_atom": 4.7, "centre_eV": -2.87, "lower_mark_eV": -4.8, "upper_mark_eV": -1.1}}, "states_at_the_fermi_level_per_eV_per_atom": 0.068, "mean_states_per_eV_per_atom_in_ranges_from_the_fermi_level": {"−1.5 to 0 eV": 0.51, "−0.3 to 0 eV": 0.34, "0 to 0.3 eV": 0.22, "0 to 1.5 eV": 0.2}, "shares_at_the_fermi_level_percent": {"S 3p": 41, "V 3d": 34, "Mn 3d": 15, "La 5d": 4, "La 4f": 1, "the rest": 5}, "states_at_the_fermi_level_per_eV_per_atom_of_its_element": {"La 5d": 0.012, "La 4f": 0.004, "Mn 3d": 0.1, "V 3d": 0.23, "S 3p": 0.047}}, "structure": {"cell": {"a": 6.416, "b": 7.18, "c": 11.149, "beta": 124.96}, "sites": [["La", "4e", 0.2862, 0.0975, 0.7494], ["Mn", "2a", 0, 0, 0], ["V", "2d", 0.5, 0, 0.5], ["S", "4e", 0.1457, 0.0209, 0.249], ["S", "4e", 0.2393, 0.6837, 0.049], ["S", "4e", 0.3641, 0.191, 0.0467]], "relaxed_in": "r²SCAN", "starting_structure": "a calculated one from the Alexandria database"}, "ground_state": {"method": "r²SCAN", "program": "our DFT code", "energy_above_hull_meV_per_atom": 22, "magnetic_order": "ferromagnetic"}, "notes_on_the_results": {"notes": ["Part of La 5d lies far down, among the s bands, which pull its lower mark down to −12.5 eV, and can pull its centre too, which comes out at −4.36 eV, so neither is given as a value.", "Within 1.5 eV of the Fermi level the density of states, per eV and atom and averaged over about 0.1 eV, is highest (1.04) at −1.30 eV. Within 1.5 eV of the Fermi level it is lowest (0.004) at +0.85 eV.", "The remaining notes are on the crystal's structure and ground state.", "The ground state's bands, in r²SCAN, touch or overlap only slightly, and that functional can close a real gap."]}, "run_times": {"this_property": ["Our DFT code, r²SCAN single point with density of states (20 atoms, 120 k-points, 720-point k-mesh for the density of states, spin-polarised): 3.5 min on 16 vCPUs (AMD EPYC)."]}}